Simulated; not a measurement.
{"formula": "HfVB4", "space_group": "P6/mmm", "property": "orbital make-up of the electronic states", "method": {"name": "r²SCAN, with Löwdin's projections of the states", "program": "our DFT code", "known_error": "In our tests on 61 crystals, our DFT code and VASP agreed within 0.05 eV on a centre and 1 point on a share nine times in ten, but another choice of orbitals often changes a share by 10 to 60% of itself, and typically moves a centre by 0.1 eV, or by 0.3 for an early metal's d and 0.7 for a metal's p."}, "notes": ["Our DFT code projects the states on free atoms' orbitals, made orthogonal by Löwdin's method, and our own script averages over energy, so counts and shares are approximate.", "A shell's centre is the mean energy of the middle 80% of its filled states, over all its element's atoms, and its marks are the means around their 10% and 90% points. Its count includes its share of the bonds, so a formally empty shell has one too.", "Energies are from the Fermi level, and states are counted down to −17 eV. A shell may have gaps between its marks, so its centre is a mean and needn't be a level. Weight in a distant band can pull a mark far out, and the centre too.", "Densities of states are of both spins, and are converged to about 5%, except beside narrow peaks and in dips. Those at the Fermi level are averaged over about 0.1 eV, so beside a steep edge they take in its tail.", "The rest of the states lies in shells that aren't named, such as most elements' outer s, or in no orbital, as between the atoms. Most metals' empty p shells aren't projected on, so their neighbours' counts and shares take in part of that weight.", "These states are calculated without spin–orbit coupling, which would split Hf 5d."], "caution": "The crystal's structure or ground state is in some doubt; see the notes after the results.", "values": {"filled_shells": {"Hf 5d": {"electrons_per_atom": 3.0, "centre_eV": -4.55, "lower_mark_eV": -10.6, "upper_mark_eV": -1.4}, "V 3d": {"electrons_per_atom": 3.9, "centre_eV": -3.35, "lower_mark_eV": -7.8, "upper_mark_eV": -0.5}, "B 2p": {"electrons_per_atom": 2.5, "centre_eV": -5.86, "lower_mark_eV": -10.7, "upper_mark_eV": -3.0}}, "states_at_the_fermi_level_per_eV_per_atom": 0.3, "mean_states_per_eV_per_atom_in_ranges_from_the_fermi_level": {"−1.5 to 0 eV": 0.16, "−0.3 to 0 eV": 0.25, "0 to 0.3 eV": 0.38, "0 to 1.5 eV": 0.54}, "shares_at_the_fermi_level_percent": {"V 3d": 64, "B 2p": 18, "Hf 5d": 16, "the rest": 3}, "states_at_the_fermi_level_per_eV_per_atom_of_its_element": {"Hf 5d": 0.29, "V 3d": 1.15, "B 2p": 0.08}}, "structure": {"cell": {"a": 3.065, "c": 6.5}, "sites": [["Hf", "1a", 0, 0, 0], ["V", "1b", 0, 0, 0.5], ["B", "4h", "1/3", "2/3", 0.2692]], "relaxed_in": "r²SCAN", "starting_structure": "a calculated one, made by putting other elements into a structure from the Materials Project or the Crystallography Open Database and relaxing it with the learned potential PET-OMat"}, "ground_state": {"method": "r²SCAN", "program": "our DFT code", "energy_above_hull_meV_per_atom": 41, "magnetic_order": "none"}, "notes_on_the_results": {"notes": ["Within 1.5 eV of the Fermi level the density of states, per eV and atom and averaged over about 0.1 eV, is highest (0.78) at +1.25 eV. It stays above half of that from +0.18 to +1.43 eV. Within 1.5 eV of the Fermi level it is lowest (0.081) at −1.10 eV.", "The remaining notes are on the crystal's structure and ground state.", "Learned potentials relaxed some other structures of this formula and put them higher, and DFT didn't calculate them, so one may still be lower."]}, "run_times": {"this_property": ["Our DFT code, r²SCAN single point with density of states (6 atoms, 1,014 k-points, 6,250-point k-mesh for the density of states): 9 s on 4 vCPUs (AMD EPYC)."]}}